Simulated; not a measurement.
{"formula": "Gd2OSe2", "space_group": "Pnma", "property": "dielectric response", "method": {"name": "r²SCAN finite displacements for the vibrations and the Born charges, by forces and Berry phases, and PBEsol perturbation theory for the electronic permittivity, at 0 K, in its magnetic order", "program": "dft", "known_error": "In our tests on magnetic insulators, nearly all with a U, PBEsol's electronic permittivity on its own structures was typically 17% above the measured one (17 crystals, whose mean errors ran from 5 to 40%), and in CrN, where it stood in as it does here, both permittivities were about 35% above those of one measured film."}, "notes": ["The indices and the reflectance, at normal incidence, hold well below the gap and above the vibrations, and the polarisability is by Clausius and Mossotti's relation. A single permittivity is a mean over directions, and the single index and the reflectance follow from the mean electronic permittivity. The principal indices are listed lowest first, and the birefringence is their spread.", "Tensors have x along a and y in the plane of a and b, and a Born tensor is that of the atom at its site's listed position, with a row for each direction of the field. An element's sites are numbered in the structure's order.", "The listed frequencies are harmonic, at Γ and transverse, with each degenerate set given once. Stability away from Γ wasn't calculated.", "The remaining notes are on the crystal's structure and ground state.", "The gap in r²SCAN is typically 20 to 30% too narrow, by our tests.", "r²SCAN can choose the wrong magnetic order, or give one to a crystal that really has none."], "caution": "Some of these results are doubtful; see the notes after them.", "values": {"static_permittivity": 19.1, "electronic_permittivity": 7.75, "ionic_permittivity": 11.4, "refractive_index": 2.78, "principal_refractive_indices": [2.633, 2.855, 2.856], "birefringence": 0.223, "reflectance_below_the_gap": 0.222, "electronic_polarisability_Å3_per_formula_unit": 18.8, "static_permittivity_tensor": [[17.7, 0, 0], [0, 21.3, 0], [0, 0, 18.4]], "electronic_permittivity_tensor": [[6.93, 0, 0], [0, 8.16, 0], [0, 0, 8.15]], "born_charges_e": [{"site": "Gd1", "mean": 4.15, "tensor": [[3.53, 0, -0.2], [0, 4.4, 0], [-0.08, 0, 4.52]]}, {"site": "Gd2", "mean": 4.02, "tensor": [[3.85, 0, -0.06], [0, 4.3, 0], [-0.23, 0, 3.9]]}, {"site": "O", "mean": -3.11, "tensor": [[-3.2, 0, 0.11], [0, -3.09, 0], [0.14, 0, -3.04]]}, {"site": "Se1", "mean": -2.59, "tensor": [[-2.34, 0, 0.33], [0, -2.79, 0], [0.24, 0, -2.63]]}, {"site": "Se2", "mean": -2.47, "tensor": [[-1.85, 0, 0.32], [0, -2.82, 0], [0.52, 0, -2.75]]}], "infrared_active_frequencies_cm-1": [30, 56, 81, 92, 98, 112, 116, 120, 127, 129, 144, 148, 162, 172, 175, 180, 182, 318, 378, 384, 430, 481], "permittivity_that_each_adds": [0.18, 0.01, 0.54, 0.63, 0.76, 0.83, 0.43, 0.76, 1.22, 0.16, 0.37, 1.73, 0.5, 0.04, 0.9, 0.35, 0.01, 0.87, 0.14, 0.55, 0.38, 0.0], "other_optical_frequencies_cm-1": [24, 55, 56, 59, 62, 78, 80, 86, 95, 95, 108, 117, 123, 125, 127, 128, 129, 130, 143, 149, 153, 153, 166, 171, 174, 185, 191, 196, 319, 371, 371, 395, 395, 455, 459], "highest_polar_longitudinal_frequency_cm-1": 481}, "structure": {"cell": {"a": 16.209, "b": 3.962, "c": 7.074}, "sites": [["Gd", "4c", 0.0387, 0.25, 0.198], ["Gd", "4c", 0.1609, 0.25, 0.7593], ["O", "4c", 0.0304, 0.25, 0.8726], ["Se", "4c", 0.3196, 0.25, 0.5513], ["Se", "4c", 0.4012, 0.25, 0.0116]], "relaxed_in": "r²SCAN", "starting_structure": "a measured one from the Crystallography Open Database"}, "ground_state": {"method": "r²SCAN", "program": "dft", "energy_above_hull_meV_per_atom": 0, "magnetic_order": "antiferromagnetic"}, "notes_on_the_results": {"notes": ["Those differ slightly, which adds to the error of any difference between the runs, and can by itself fail a check.", "Perturbation theory here doesn't take r²SCAN with spin, so the electronic permittivity is PBEsol's, on the same structure. HSE06 gave no electronic permittivity. The response to a field didn't converge with the k-points of our usual mesh, and no finer one was run. So PBEsol stood in for HSE06. In our tests PBEsol+U's value was 8 to 34% above HSE06's in seven magnets, and 81% in one with a narrow gap, so it doesn't compare well with another crystal's in HSE06.", "Of the 11.4 that the ions add to the mean permittivity, 1.73 comes from the vibration at 148 cm⁻¹ (kinetic energy 77% Se and 23% Gd) and 1.22 from that at 127 cm⁻¹ (79% Se and 21% Gd). The lowest vibration that adds 0.1 or more is at 30 cm⁻¹ (63% Gd and 34% Se), and adds 0.18. The polar vibrations' mean frequency, weighted by what each adds and taken over inverse squares, is 116 cm⁻¹.", "The lowest optical vibration's kinetic energy is 69% Gd and 28% Se, and the highest one's 94% O.", "The structure's symmetry forbids piezoelectricity.", "For comparison, the crystal was relaxed again and calculated wholly in PBEsol. Its volume there is 3.7% smaller. Its gap on the k-mesh is then 1.30 eV. That gives a mean electronic permittivity of 7.92 and a static one of 19.3, with the lowest vibration at 20 cm⁻¹. That relaxation, and any run in PBEsol with phonons or Berry phases, count in this record's times, but not in its values.", "A separate calculation in HSE06, on the structure that is given, and free to go on to a finer k-mesh, gave a mean electronic permittivity of 6.09.", "The remaining notes are on the crystal's structure and ground state.", "An estimate puts this formula's other structure higher. It rests on a stored DFT result in the DFT code's r²SCAN+rVV10, shifted by a fit to the scale of the DFT code's r²SCAN. Only the shift depends on a structure that a learned potential relaxed."]}, "run_times": {"this_property": ["r²SCAN finite-difference Γ-point phonons with their ground state (20 atoms, 36 k-points, spin-polarised): 13 min on 16 vCPUs (AMD EPYC).", "r²SCAN single point with Berry-phase polarisation, 21 runs (20 atoms, 64 k-points, spin-polarised): 35 to 72 s each on 16 vCPUs (AMD EPYC), summing to 20 min.", "HSE06 single point (20 atoms, 12 k-points, spin-polarised): 65 s on 16 vCPUs (AMD EPYC).", "HSE06 DFPT permittivity and Born charges with their ground state (20 atoms, 12 k-points, spin-polarised): 42 min on 32 vCPUs (AMD EPYC).", "PBEsol single point (20 atoms, 24 k-points, spin-polarised): 32 s on 4 vCPUs (AMD EPYC).", "PBEsol single point, 2 runs (20 atoms, 100 k-points, spin-polarised): 24 to 25 s each on 16 vCPUs (AMD EPYC).", "PBEsol single point with band energies, 4 runs (20 atoms, 100 k-points, spin-polarised): from 26 s (bands at 12 k-points) to 52 s (bands at 68 k-points) on 16 vCPUs (AMD EPYC), summing to 2.5 min.", "PBEsol DFPT permittivity and Born charges with their ground state (20 atoms, 12 k-points, spin-polarised): 3.2 min on 16 vCPUs (AMD EPYC).", "PBEsol DFPT permittivity and Born charges with their ground state (20 atoms, 48 k-points, further k-points of its own for the field's response, spin-polarised): 7.7 min on 16 vCPUs (AMD EPYC).", "PBEsol relaxation (20 atoms, 24 k-points, spin-polarised, 6 steps): 20 s on 16 vCPUs (AMD EPYC).", "PBEsol DFPT Γ-point phonons, permittivity and Born charges with their ground state (20 atoms, 48 k-points, further k-points of its own for the field's response, spin-polarised): 7.0 min on 16 vCPUs (AMD EPYC).", "Together these used 37 vCPU-hours."]}}